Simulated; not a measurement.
{"formula": "LiVTeO6", "space_group": "P-31c", "property": "orbital make-up of the electronic states", "method": {"name": "r²SCAN, with Löwdin's projections of the states", "program": "our DFT code", "known_error": "In our tests on 61 crystals, our DFT code and VASP agreed within 0.05 eV on a centre and 1 point on a share nine times in ten, but another choice of orbitals often changes a share by 10 to 60% of itself, and typically moves a centre by 0.1 eV, or by 0.3 for an early metal's d and 0.7 for a metal's p."}, "notes": ["Our DFT code projects the states on free atoms' orbitals, made orthogonal by Löwdin's method, and our own script averages over energy, so counts and shares are approximate.", "A shell's centre is the mean energy of the middle 80% of its filled states, over all its element's atoms, and its marks are the means around their 10% and 90% points. Its count includes its share of the bonds, so a formally empty shell has one too.", "What a shell has below the lowest energy that is counted, as in the 2s bands of N, O and F, is left out, so its count can be short.", "Energies are from the valence-band top, and states are counted down to −12 eV, or −17 for Te 5s. A shell may have gaps between its marks, so its centre is a mean and needn't be a level. Weight in a distant band can pull a mark far out, and the centre too.", "The shares of the highest filled and the lowest empty state are means over any states that are degenerate with them. Those within 0.3 eV can differ, since a flatter band nearby can outweigh that state.", "The rest of the states lies in shells that aren't named, such as most elements' outer s, or in no orbital, as between the atoms. Most metals' empty p shells aren't projected on, so their neighbours' counts and shares take in part of that weight.", "These states are calculated without spin–orbit coupling, which would split Te 5p.", "The remaining notes are on the crystal's structure and ground state.", "The gap in r²SCAN is typically 20 to 30% too narrow, by our tests."], "structure": {"cell": {"a": 5.03, "c": 9.363}, "sites": [["Li", "2b", 0, 0, 0], ["V", "2c", "1/3", "2/3", 0.25], ["Te", "2d", "2/3", "1/3", 0.25], ["O", "12i", 0.0068, 0.3745, 0.1383]], "relaxed_in": "r²SCAN", "starting_structure": "a calculated one from the Alexandria database"}, "values": {"filled_shells": {"V 3d": {"electrons_per_atom": 2.8, "centre_eV": -3.24, "lower_mark_eV": -5.4, "upper_mark_eV": -1.3}, "Te 5s": {"electrons_per_atom": 0.7, "centre_eV": -8.85, "lower_mark_eV": -9.1, "upper_mark_eV": -7.2}, "Te 5p": {"electrons_per_atom": 1.2, "centre_eV": -5.09, "lower_mark_eV": -5.5, "upper_mark_eV": -3.0}, "O 2p": {"electrons_per_atom": 4.9, "centre_eV": -2.17, "lower_mark_eV": -5.1, "upper_mark_eV": -0.4}}, "shares_within_0.3_eV_of_the_valence_band_top_percent": {"O 2p": 97, "V 3d": 1, "the rest": 1}, "shares_within_0.3_eV_of_the_conduction_band_bottom_percent": {"V 3d": 68, "O 2p": 21, "Te 5s": 7, "the rest": 4}, "shares_of_the_highest_filled_state_percent": {"O 2p": 98, "the rest": 1}, "shares_of_the_lowest_empty_state_percent": {"V 3d": 67, "O 2p": 18, "Te 5s": 9, "the rest": 6}}, "ground_state": {"method": "r²SCAN", "program": "our DFT code", "energy_above_hull_meV_per_atom": 66, "magnetic_order": "none"}, "run_times": {"this_property": ["Our DFT code, r²SCAN single point with density of states (18 atoms, 108 k-points, 1,014-point k-mesh for the density of states): 19 s on 16 vCPUs (Intel Xeon)."]}}